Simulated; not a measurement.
{"material": "amorphous Si₁O₀.₄₄N₁.₀₄ on InAlAs₂", "family": "amorphous insulators on silicon, germanium and other cubic channels", "design": {"channel": "InAlAs2", "host": "Si", "guest": null, "share": 0.2, "nitrogen": 0.7}, "what": "one periodic stack of amorphous Si₁O₀.₄₄N₁.₀₄ and InAlAs₂(001), with two interfaces", "formula": "Al24In24As40N82O35Si73", "method": "A stack is periodic, with two abrupt interfaces on InAlAs₂(001), and has no native oxide, interlayer, hydrogen or fixed charge. Both of the channel's faces end in Al and In. The insulator has just enough extra anions to take the electrons of the faces' cut bonds. The channel is an unstrained, ordered cell of eight atoms, and not a random alloy. The insulator was melted and quenched between the faces by the learned potential PET-MAD, with every mass set to 25 u, under restraints that keep the channel whole, its back bonds free of anions, the anions apart and the film unpolarised. Then r²SCAN relaxed it for up to about eight steps at one k-point, with the channel's inner planes held, and lined up the two sides by the potentials at their atoms. The insulator's edges are medians over 5 cells of the glass alone, which PET-MAD quenched and r²SCAN relaxed. They are from PBE0 with 1/ε∞ of exact exchange, in one snapshot of PET-MAD's zero-point and 300 K vibrations. The channel's edges are HSE06's at r²SCAN's lattice, with the valence edge raised as spin–orbit coupling raises r²SCAN's. The code is our DFT code, but for the channel's lattice and spin–orbit shift and the glass's ε∞, which are VASP's.", "check_against_measurements": {"summary": "This method failed its check, against internal photoemission from one group on 12 channels and photoemission from seven groups on silicon. Between channels, a change in the insulator's conduction edge over the channel's valence edge was 0.68 eV off (root mean square), where 0.5 was allowed and predicting no change gives 0.70. A change of insulator was 0.69 eV off for electrons, against 0.64, and 0.87 for holes, against 0.92. Without silica, both were about twice as far off as predicting no change. Against internal photoemission, the conduction edges of insulators other than silica lay 0.5 eV too low on silicon, on average, and 0.5 eV too high on germanium. Barriers for holes were 0.7 eV too high on average, and Al₂O₃'s and HfO₂'s on silicon 0.9 to 2.3 eV too high. Nine of the alloy channels weren't compared, SiGe among them. The channel's gap, which the barrier for electrons subtracts, is unchecked, as are the density, the permittivity and the bonds.", "properties": {}}, "caveats": ["The potential feels no long-range field, and it sets where the ions near the interface end up, and so the interface's dipole. Melting eight pairs again in r²SCAN moved their mean barriers by up to 0.7 eV, and the standard errors leave that out.", "A stack has a gap if r²SCAN gives it over 0.3 eV at its one k-point. The others are averaged in, and the mean is unsound if they are the majority.", "By our own rule, a cell is partly crystallised if its cations' strongest Bragg peak is over half a perfect crystal's. Glassy ones have 0.15 to 0.4 of it, and some lie between.", "The hybrid's gaps of these glasses can miss those of real films by about 2 eV either way. Silica's is 9.9 eV against a measured 8.9 (Afanas'ev and Stesmans, 2000)."], "this_stack": {"electron_barrier_ev": 2.677, "hole_barrier_ev": 1.75, "r2scan_gap_at_one_k_point_ev": 0.232}, "mean_of_all_stacks": {"electron_barrier_ev": 2.588, "hole_barrier_ev": 1.84, "percent_with_a_gap": 50.0}, "partly_crystallised": false, "strongest_bragg_peak_of_the_cations": 0.177, "mean_atom_of_the_channel_faces": {"bonds_to_insulator_anions": 1.875, "bonds_to_insulator_cations": 0.375, "bonds_along_the_face": 0.0, "share_with_under_four_bonds": 0.188}, "largest_force_left_ev_angstrom": 0.073, "quench_ps": 13.8, "structure_from_learned_potential": {"lattice_angstrom": [[11.771, 0.0, 0.0], [0.0, 11.771, 0.0], [0.0, 0.0, 33.541]], "sites_fractional": [["Al", 0.9764, 0.9733, 0.4594], ["In", 0.2209, 0.2653, 0.4454], ["Al", 0.0241, 0.5449, 0.4516], ["In", 0.2673, 0.7574, 0.4274], ["Al", 0.4892, 0.0182, 0.4504], ["In", 0.7302, 0.2121, 0.4418], ["Al", 0.5308, 0.5418, 0.44], ["In", 0.7292, 0.7363, 0.4092], ["As", 0.1016, 0.392, 0.3972], ["As", 0.3789, 0.1418, 0.4012], ["As", 0.1044, 0.887, 0.3955], ["As", 0.4021, 0.6276, 0.3893], ["As", 0.614, 0.372, 0.4008], ["As", 0.8957, 0.1198, 0.3998], ["As", 0.6046, 0.8992, 0.3881], ["As", 0.904, 0.6218, 0.3927], ["Al", 0.9998, 0.2541, 0.3537], ["In", 0.2517, 0.0075, 0.3545], ["Al", 0.0066, 0.7565, 0.3505], ["In", 0.2501, 0.4984, 0.3524], ["Al", 0.4982, 0.2528, 0.3537], ["In", 0.7603, 0.0107, 0.3504], ["Al", 0.5062, 0.7593, 0.3476], ["In", 0.7532, 0.4928, 0.3536], ["As", 0.1142, 0.125, 0.3071], ["As", 0.3858, 0.375, 0.3071], ["As", 0.1142, 0.625, 0.3071], ["As", 0.3858, 0.875, 0.3071], ["As", 0.6142, 0.125, 0.3071], ["As", 0.8858, 0.375, 0.3071], ["As", 0.6142, 0.625, 0.3071], ["As", 0.8858, 0.875, 0.3071], ["Al", 0.0, 0.0, 0.2632], ["In", 0.25, 0.25, 0.2632], ["Al", 0.0, 0.5, 0.2632], ["In", 0.25, 0.75, 0.2632], ["Al", 0.5, 0.0, 0.2632], ["In", 0.75, 0.25, 0.2632], ["Al", 0.5, 0.5, 0.2632], ["In", 0.75, 0.75, 0.2632], ["As", 0.1142, 0.375, 0.2193], ["As", 0.3858, 0.125, 0.2193], ["As", 0.1142, 0.875, 0.2193], ["As", 0.3858, 0.625, 0.2193], ["As", 0.6142, 0.375, 0.2193], ["As", 0.8858, 0.125, 0.2193], ["As", 0.6142, 0.875, 0.2193], ["As", 0.8858, 0.625, 0.2193], ["Al", 0.0, 0.25, 0.1755], ["In", 0.25, 0.0, 0.1755], ["Al", 0.0, 0.75, 0.1755], ["In", 0.25, 0.5, 0.1755], ["Al", 0.5, 0.25, 0.1755], ["In", 0.75, 0.0, 0.1755], ["Al", 0.5, 0.75, 0.1755], ["In", 0.75, 0.5, 0.1755], ["As", 0.1142, 0.125, 0.1316], ["As", 0.3858, 0.375, 0.1316], ["As", 0.1142, 0.625, 0.1316], ["As", 0.3858, 0.875, 0.1316], ["As", 0.6142, 0.125, 0.1316], ["As", 0.8858, 0.375, 0.1316], ["As", 0.6142, 0.625, 0.1316], ["As", 0.8858, 0.875, 0.1316], ["Al", 0.004, 0.9974, 0.0897], ["In", 0.2636, 0.2397, 0.0895], ["Al", 0.9925, 0.506, 0.0894], ["In", 0.254, 0.7486, 0.0856], ["Al", 0.5106, 0.9865, 0.0897], ["In", 0.7515, 0.2552, 0.0853], ["Al", 0.5058, 0.4962, 0.0846], ["In", 0.7448, 0.751, 0.0878], ["As", 0.1229, 0.3809, 0.0539], ["As", 0.4072, 0.1108, 0.0467], ["As", 0.1097, 0.8732, 0.0428], ["As", 0.4027, 0.6358, 0.0387], ["As", 0.6184, 0.3734, 0.0356], ["As", 0.9074, 0.1313, 0.0469], ["As", 0.6073, 0.8656, 0.041], ["As", 0.8704, 0.6197, 0.0452], ["Al", 0.0548, 0.2392, 0.0067], ["In", 0.2405, 0.0194, 0.0073], ["Al", 0.9566, 0.7685, 0.0036], ["In", 0.2632, 0.4923, 0.0107], ["Al", 0.536, 0.2074, 0.9972], ["In", 0.7693, 0.992, 0.0143], ["Al", 0.5131, 0.7386, 0.9813], ["In", 0.7294, 0.5309, 0.9896], ["N", 0.6153, 0.6397, 0.9574], ["O", 0.1891, 0.6559, 0.9221], ["Si", 0.7701, 0.5286, 0.7502], ["Si", 0.3014, 0.9956, 0.8767], ["O", 0.5385, 0.1017, 0.7228], ["N", 0.0634, 0.3172, 0.5459], ["N", 0.5286, 0.8913, 0.7588], ["N", 0.3782, 0.0606, 0.9145], ["Si", 0.1159, 0.7725, 0.4865], ["Si", 0.8199, 0.4913, 0.6084], ["Si", 0.8905, 0.739, 0.882], ["N", 0.8606, 0.8703, 0.9804], ["N", 0.1834, 0.1753, 0.9835], ["Si", 0.862, 0.2383, 0.7356], ["Si", 0.9479, 0.3954, 0.9404], ["N", 0.6409, 0.0236, 0.7985], ["Si", 0.1917, 0.3093, 0.523], ["Si", 0.5568, 0.8023, 0.5386], ["Si", 0.5573, 0.4902, 0.5901], ["Si", 0.477, 0.7756, 0.8527], ["Si", 0.7346, 0.1696, 0.5501], ["Si", 0.9535, 0.0778, 0.5224], ["N", 0.4646, 0.2771, 0.5082], ["N", 0.1996, 0.0893, 0.6125], ["N", 0.2737, 0.3966, 0.9591], ["O", 0.8051, 0.4501, 0.6579], ["O", 0.6508, 0.1228, 0.9746], ["Si", 0.9561, 0.2759, 0.5775], ["Si", 0.8273, 0.0137, 0.6719], ["Si", 0.8663, 0.0453, 0.8738], ["N", 0.0051, 0.0816, 0.8894], ["N", 0.1608, 0.7147, 0.8455], ["Si", 0.4798, 0.0601, 0.6805], ["Si", 0.419, 0.4208, 0.5136], ["Si", 0.6074, 0.2867, 0.871], ["Si", 0.0256, 0.6383, 0.5976], ["N", 0.6417, 0.3489, 0.8223], ["N", 0.4039, 0.0445, 0.4976], ["N", 0.418, 0.831, 0.5376], ["Si", 0.5281, 0.036, 0.7652], ["N", 0.1417, 0.8905, 0.6986], ["N", 0.8578, 0.9769, 0.826], ["Si", 0.9032, 0.7901, 0.5317], ["N", 0.9933, 0.8414, 0.4956], ["O", 0.8445, 0.4807, 0.9462], ["Si", 0.4532, 0.1871, 0.9117], ["Si", 0.0134, 0.331, 0.8011], ["N", 0.732, 0.9728, 0.6328], ["O", 0.9638, 0.3127, 0.9776], ["Si", 0.2394, 0.7783, 0.8113], ["Si", 0.7064, 0.9833, 0.4992], ["Si", 0.4649, 0.8271, 0.7202], ["O", 0.2236, 0.3069, 0.7455], ["N", 0.6946, 0.5694, 0.7901], ["Si", 0.2486, 0.9928, 0.7136], ["Si", 0.2893, 0.1844, 0.5892], ["Si", 0.1325, 0.2054, 0.7372], ["N", 0.9545, 0.8406, 0.7587], ["Si", 0.5896, 0.3126, 0.5325], ["O", 0.6997, 0.2517, 0.5081], ["N", 0.3871, 0.4514, 0.6838], ["O", 0.5056, 0.6182, 0.6035], ["O", 0.4833, 0.501, 0.8349], ["O", 0.2349, 0.9078, 0.5608], ["N", 0.1948, 0.2716, 0.899], ["N", 0.8782, 0.1748, 0.5525], ["Si", 0.7251, 0.929, 0.5831], ["Si", 0.3608, 0.5626, 0.7103], ["N", 0.3245, 0.5187, 0.7607], ["Si", 0.1358, 0.9758, 0.5858], ["Si", 0.0632, 0.952, 0.897], ["Si", 0.6325, 0.8753, 0.7917], ["O", 0.1195, 0.6661, 0.6306], ["N", 0.7477, 0.8037, 0.7754], ["Si", 0.7195, 0.6882, 0.8239], ["O", 0.6677, 0.7362, 0.6531], ["Si", 0.8533, 0.5724, 0.6719], ["Si", 0.2255, 0.6323, 0.8763], ["O", 0.9709, 0.6379, 0.8963], ["O", 0.9796, 0.2353, 0.6234], ["O", 0.841, 0.8782, 0.563], ["N", 0.116, 0.1827, 0.6864], ["O", 0.0303, 0.6785, 0.9727], ["N", 0.2573, 0.1919, 0.5398], ["Si", 0.9857, 0.1602, 0.6639], ["Si", 0.2562, 0.6517, 0.6373], ["Si", 0.2273, 0.2441, 0.846], ["Si", 0.7679, 0.0873, 0.8091], ["N", 0.4267, 0.2301, 0.9594], ["Si", 0.361, 0.6563, 0.7735], ["O", 0.1029, 0.4352, 0.7904], ["O", 0.4308, 0.8783, 0.454], ["Si", 0.8352, 0.8115, 0.7348], ["N", 0.5265, 0.9098, 0.6783], ["Si", 0.8286, 0.8777, 0.9322], ["O", 0.2475, 0.9169, 0.8101], ["Si", 0.3972, 0.1575, 0.5274], ["O", 0.3209, 0.7606, 0.6152], ["Si", 0.8789, 0.8469, 0.8014], ["N", 0.4918, 0.3765, 0.6148], ["Si", 0.9955, 0.4513, 0.5388], ["O", 0.9803, 0.7174, 0.5621], ["N", 0.2901, 0.5244, 0.6129], ["O", 0.4282, 0.4883, 0.4723], ["Si", 0.2777, 0.0457, 0.7955], ["N", 0.8246, 0.626, 0.7168], ["N", 0.2884, 0.2783, 0.6301], ["O", 0.5341, 0.1487, 0.6479], ["N", 0.3301, 0.0806, 0.6827], ["N", 0.0839, 0.5311, 0.5696], ["O", 0.5165, 0.7106, 0.8939], ["Si", 0.6231, 0.4968, 0.8302], ["N", 0.1948, 0.9278, 0.8991], ["N", 0.1974, 0.0783, 0.7536], ["Si", 0.0515, 0.2204, 0.8845], ["N", 0.6836, 0.5899, 0.8638], ["N", 0.6932, 0.5522, 0.598], ["Si", 0.2393, 0.4111, 0.7777], ["O", 0.5839, 0.9525, 0.9308], ["N", 0.6839, 0.0332, 0.5484], ["N", 0.0842, 0.2481, 0.8349], ["Si", 0.6587, 0.0687, 0.9285], ["N", 0.4607, 0.3124, 0.8796], ["Si", 0.3605, 0.4108, 0.6381], ["O", 0.7212, 0.3457, 0.8914], ["N", 0.4507, 0.6795, 0.7319], ["Si", 0.2347, 0.1641, 0.6561], ["N", 0.8576, 0.1636, 0.6917], ["O", 0.6339, 0.0598, 0.4648], ["O", 0.5856, 0.6688, 0.5279], ["Si", 0.2019, 0.4188, 0.9165], ["N", 0.608, 0.7867, 0.83], ["Si", 0.6809, 0.7037, 0.4943], ["N", 0.269, 0.1061, 0.8423], ["N", 0.6497, 0.6337, 0.4525], ["N", 0.8595, 0.7324, 0.8331], ["N", 0.8878, 0.4073, 0.5761], ["N", 0.9486, 0.8669, 0.899], ["Si", 0.5242, 0.2306, 0.6077], ["N", 0.9636, 0.4768, 0.4927], ["N", 0.1264, 0.6581, 0.4582], ["N", 0.2823, 0.4977, 0.8805], ["N", 0.0839, 0.8716, 0.6136], ["N", 0.7991, 0.1625, 0.853], ["Si", 0.663, 0.8744, 0.6646], ["N", 0.9997, 0.2539, 0.7549], ["N", 0.8464, 0.0123, 0.4917], ["N", 0.7904, 0.3881, 0.7462], ["N", 0.7663, 0.7602, 0.909], ["N", 0.6273, 0.8161, 0.5837], ["N", 0.2335, 0.8485, 0.4835], ["N", 0.2272, 0.7253, 0.7646], ["Si", 0.8349, 0.2996, 0.8673], ["N", 0.6452, 0.8514, 0.5002], ["N", 0.414, 0.8938, 0.8728], ["Si", 0.7604, 0.326, 0.7929], ["Si", 0.0663, 0.9149, 0.6577], ["N", 0.9063, 0.6072, 0.6274], ["N", 0.4299, 0.1542, 0.5787], ["N", 0.3333, 0.8813, 0.7219], ["N", 0.5919, 0.1603, 0.897], ["N", 0.3799, 0.7181, 0.8194], ["N", 0.8788, 0.3607, 0.8217], ["Si", 0.2293, 0.7776, 0.7173], ["N", 0.7865, 0.012, 0.9157], ["O", 0.8117, 0.7033, 0.5107], ["O", 0.0407, 0.0289, 0.5562], ["Si", 0.2297, 0.5358, 0.5658], ["N", 0.7765, 0.1912, 0.7732], ["Si", 0.3602, 0.9045, 0.4963], ["O", 0.4088, 0.0733, 0.7844], ["Si", 0.3074, 0.79, 0.5679], ["Si", 0.6284, 0.6859, 0.6088], ["Si", 0.647, 0.6689, 0.908], ["O", 0.0379, 0.0949, 0.4838], ["Si", 0.3863, 0.4176, 0.8536], ["N", 0.3015, 0.3459, 0.82], ["Si", 0.0585, 0.6155, 0.9324], ["N", 0.0719, 0.4714, 0.93], ["N", 0.6423, 0.2519, 0.5771], ["Si", 0.2833, 0.2542, 0.9611], ["N", 0.2816, 0.4303, 0.5339], ["N", 0.9424, 0.303, 0.9001], ["Si", 0.4509, 0.9279, 0.9218], ["N", 0.777, 0.8962, 0.6987], ["N", 0.9661, 0.0164, 0.6594], ["N", 0.5446, 0.4491, 0.5408], ["O", 0.2553, 0.6689, 0.5504], ["O", 0.4218, 0.8393, 0.958], ["N", 0.2649, 0.6614, 0.6878]]}, "structure_after_r2scan": {"lattice_angstrom": [[11.771, 0.0, 0.0], [0.0, 11.771, 0.0], [0.0, 0.0, 33.541]], "sites_fractional": [["Al", 0.9571, 0.9724, 0.4596], ["In", 0.2133, 0.2586, 0.4453], ["Al", 0.0176, 0.5401, 0.4477], ["In", 0.2926, 0.721, 0.4391], ["Al", 0.4765, 0.0099, 0.4501], ["In", 0.7269, 0.1935, 0.444], ["Al", 0.5291, 0.5271, 0.4403], ["In", 0.7217, 0.7313, 0.4109], ["As", 0.0972, 0.3865, 0.397], ["As", 0.373, 0.1393, 0.4017], ["As", 0.0756, 0.8956, 0.3984], ["As", 0.4042, 0.6149, 0.3874], ["As", 0.6163, 0.3593, 0.4011], ["As", 0.8928, 0.1127, 0.3959], ["As", 0.5994, 0.8948, 0.3898], ["As", 0.8932, 0.6181, 0.3922], ["Al", 0.9997, 0.2523, 0.352], ["In", 0.2489, 0.0039, 0.3557], ["Al", 0.9965, 0.75, 0.3505], ["In", 0.2439, 0.4922, 0.3516], ["Al", 0.495, 0.2476, 0.3534], ["In", 0.7519, 0.0015, 0.3493], ["Al", 0.5044, 0.757, 0.3477], ["In", 0.7469, 0.4875, 0.3531], ["As", 0.1142, 0.125, 0.3071], ["As", 0.3858, 0.375, 0.3071], ["As", 0.1142, 0.625, 0.3071], ["As", 0.3858, 0.875, 0.3071], ["As", 0.6142, 0.125, 0.3071], ["As", 0.8858, 0.375, 0.3071], ["As", 0.6142, 0.625, 0.3071], ["As", 0.8858, 0.875, 0.3071], ["Al", 0.0, 0.0, 0.2632], ["In", 0.25, 0.25, 0.2632], ["Al", 0.0, 0.5, 0.2632], ["In", 0.25, 0.75, 0.2632], ["Al", 0.5, 0.0, 0.2632], ["In", 0.75, 0.25, 0.2632], ["Al", 0.5, 0.5, 0.2632], ["In", 0.75, 0.75, 0.2632], ["As", 0.1142, 0.375, 0.2193], ["As", 0.3858, 0.125, 0.2193], ["As", 0.1142, 0.875, 0.2193], ["As", 0.3858, 0.625, 0.2193], ["As", 0.6142, 0.375, 0.2193], ["As", 0.8858, 0.125, 0.2193], ["As", 0.6142, 0.875, 0.2193], ["As", 0.8858, 0.625, 0.2193], ["Al", 0.0, 0.25, 0.1755], ["In", 0.25, 0.0, 0.1755], ["Al", 0.0, 0.75, 0.1755], ["In", 0.25, 0.5, 0.1755], ["Al", 0.5, 0.25, 0.1755], ["In", 0.75, 0.0, 0.1755], ["Al", 0.5, 0.75, 0.1755], ["In", 0.75, 0.5, 0.1755], ["As", 0.1142, 0.125, 0.1316], ["As", 0.3858, 0.375, 0.1316], ["As", 0.1142, 0.625, 0.1316], ["As", 0.3858, 0.875, 0.1316], ["As", 0.6142, 0.125, 0.1316], ["As", 0.8858, 0.375, 0.1316], ["As", 0.6142, 0.625, 0.1316], ["As", 0.8858, 0.875, 0.1316], ["Al", 0.0053, 0.9954, 0.089], ["In", 0.2609, 0.2426, 0.0887], ["Al", 0.9908, 0.5069, 0.0889], ["In", 0.2531, 0.7485, 0.0854], ["Al", 0.5102, 0.9867, 0.0894], ["In", 0.7523, 0.2546, 0.0856], ["Al", 0.5048, 0.495, 0.084], ["In", 0.7432, 0.7527, 0.088], ["As", 0.1173, 0.3813, 0.0518], ["As", 0.4064, 0.1115, 0.0468], ["As", 0.1088, 0.8691, 0.0412], ["As", 0.4004, 0.636, 0.0378], ["As", 0.6199, 0.3722, 0.0358], ["As", 0.9059, 0.1297, 0.0472], ["As", 0.6055, 0.8649, 0.0403], ["As", 0.8665, 0.6208, 0.0452], ["Al", 0.0545, 0.2321, 0.006], ["In", 0.249, 0.0072, 0.0045], ["Al", 0.9511, 0.7679, 0.0022], ["In", 0.2536, 0.4986, 0.0084], ["Al", 0.5421, 0.2031, 0.9981], ["In", 0.7673, 0.9926, 0.013], ["Al", 0.5104, 0.7393, 0.9807], ["In", 0.7264, 0.5323, 0.9892], ["N", 0.6106, 0.6386, 0.9567], ["O", 0.1785, 0.6483, 0.9242], ["Si", 0.7578, 0.5291, 0.7484], ["Si", 0.2942, 0.9985, 0.8772], ["O", 0.5252, 0.096, 0.7208], ["N", 0.0505, 0.3118, 0.5447], ["N", 0.5217, 0.8859, 0.7567], ["N", 0.3748, 0.063, 0.9145], ["Si", 0.0977, 0.7779, 0.478], ["Si", 0.8088, 0.4889, 0.6074], ["Si", 0.8868, 0.7328, 0.8811], ["N", 0.8579, 0.872, 0.9789], ["N", 0.1901, 0.1715, 0.9869], ["Si", 0.8499, 0.2371, 0.7332], ["Si", 0.9426, 0.3828, 0.9397], ["N", 0.6312, 0.0217, 0.7959], ["Si", 0.1793, 0.303, 0.5216], ["Si", 0.5445, 0.7945, 0.5383], ["Si", 0.5441, 0.4834, 0.5893], ["Si", 0.4695, 0.7767, 0.8524], ["Si", 0.7208, 0.1628, 0.55], ["Si", 0.9403, 0.0747, 0.5228], ["N", 0.4524, 0.2709, 0.507], ["N", 0.1862, 0.083, 0.6113], ["N", 0.2708, 0.3899, 0.9593], ["O", 0.7962, 0.4537, 0.6576], ["O", 0.6536, 0.1182, 0.9742], ["Si", 0.9436, 0.2718, 0.5769], ["Si", 0.816, 0.0058, 0.6714], ["Si", 0.8577, 0.0454, 0.8706], ["N", 0.9971, 0.0778, 0.8854], ["N", 0.1599, 0.712, 0.848], ["Si", 0.4668, 0.0529, 0.6788], ["Si", 0.4062, 0.4141, 0.5126], ["Si", 0.601, 0.2855, 0.8697], ["Si", 0.0158, 0.6368, 0.5962], ["N", 0.6332, 0.349, 0.8211], ["N", 0.3901, 0.0391, 0.4967], ["N", 0.4058, 0.8249, 0.5378], ["Si", 0.5171, 0.0305, 0.7632], ["N", 0.131, 0.8836, 0.698], ["N", 0.8472, 0.9758, 0.8234], ["Si", 0.8929, 0.7832, 0.5305], ["N", 0.9747, 0.837, 0.4918], ["O", 0.8412, 0.4682, 0.9486], ["Si", 0.4505, 0.1886, 0.912], ["Si", 0.0035, 0.3297, 0.7982], ["N", 0.7219, 0.9642, 0.632], ["O", 0.9619, 0.2885, 0.9732], ["Si", 0.2331, 0.7735, 0.8119], ["Si", 0.6919, 0.9757, 0.4995], ["Si", 0.4537, 0.8217, 0.719], ["O", 0.2132, 0.3012, 0.7452], ["N", 0.6845, 0.5687, 0.7891], ["Si", 0.2366, 0.9865, 0.7134], ["Si", 0.277, 0.1776, 0.5884], ["Si", 0.121, 0.2006, 0.7363], ["N", 0.9428, 0.8344, 0.7566], ["Si", 0.5768, 0.3061, 0.5318], ["O", 0.6874, 0.2442, 0.5077], ["N", 0.3769, 0.4466, 0.6831], ["O", 0.4927, 0.6115, 0.603], ["O", 0.4743, 0.499, 0.8349], ["O", 0.2223, 0.9008, 0.5596], ["N", 0.18, 0.2697, 0.8949], ["N", 0.8646, 0.1693, 0.5529], ["Si", 0.7134, 0.9212, 0.5824], ["Si", 0.3511, 0.5573, 0.7097], ["N", 0.3164, 0.5146, 0.7599], ["Si", 0.1234, 0.9684, 0.5852], ["Si", 0.0567, 0.9504, 0.8954], ["Si", 0.6232, 0.873, 0.7906], ["O", 0.1063, 0.6596, 0.6308], ["N", 0.7375, 0.7969, 0.7753], ["Si", 0.712, 0.6895, 0.8223], ["O", 0.6561, 0.7278, 0.6524], ["Si", 0.8409, 0.5793, 0.6698], ["Si", 0.2181, 0.6254, 0.8787], ["O", 0.963, 0.6278, 0.8956], ["O", 0.9679, 0.2306, 0.6227], ["O", 0.8295, 0.8713, 0.5614], ["N", 0.1043, 0.1754, 0.6856], ["O", 0.0149, 0.6682, 0.9726], ["N", 0.2446, 0.1871, 0.5391], ["Si", 0.9739, 0.1538, 0.663], ["Si", 0.243, 0.6445, 0.6375], ["Si", 0.2165, 0.2421, 0.8437], ["Si", 0.7572, 0.0867, 0.8067], ["N", 0.4325, 0.2288, 0.9609], ["Si", 0.3534, 0.6524, 0.7729], ["O", 0.0942, 0.4338, 0.7885], ["O", 0.4202, 0.8687, 0.4556], ["Si", 0.8237, 0.7976, 0.7335], ["N", 0.5143, 0.9033, 0.6767], ["Si", 0.8257, 0.8753, 0.9304], ["O", 0.2341, 0.9123, 0.8105], ["Si", 0.3839, 0.1528, 0.5265], ["O", 0.3066, 0.7536, 0.615], ["Si", 0.8699, 0.8443, 0.7997], ["N", 0.4787, 0.37, 0.614], ["Si", 0.9877, 0.4474, 0.5385], ["O", 0.9786, 0.7161, 0.5593], ["N", 0.277, 0.5174, 0.6129], ["O", 0.4173, 0.4825, 0.471], ["Si", 0.2661, 0.0398, 0.795], ["N", 0.8133, 0.6319, 0.7159], ["N", 0.2766, 0.271, 0.6294], ["O", 0.5211, 0.1425, 0.6466], ["N", 0.3174, 0.0723, 0.6816], ["N", 0.0733, 0.5261, 0.5698], ["O", 0.5105, 0.713, 0.894], ["Si", 0.6139, 0.497, 0.8292], ["N", 0.1889, 0.9343, 0.9018], ["N", 0.1854, 0.0734, 0.7532], ["Si", 0.042, 0.2181, 0.8805], ["N", 0.6747, 0.5903, 0.8626], ["N", 0.68, 0.545, 0.5971], ["Si", 0.2306, 0.4072, 0.7767], ["O", 0.5792, 0.9525, 0.93], ["N", 0.6711, 0.0257, 0.5482], ["N", 0.0738, 0.242, 0.8305], ["Si", 0.6565, 0.0669, 0.9272], ["N", 0.4548, 0.3102, 0.8792], ["Si", 0.3486, 0.4041, 0.6377], ["O", 0.714, 0.3474, 0.8896], ["N", 0.4402, 0.6742, 0.7305], ["Si", 0.2223, 0.1561, 0.6552], ["N", 0.8453, 0.1583, 0.6902], ["O", 0.6193, 0.0511, 0.4651], ["O", 0.5717, 0.661, 0.5273], ["Si", 0.1948, 0.4063, 0.9167], ["N", 0.6007, 0.7887, 0.83], ["Si", 0.6703, 0.6947, 0.4948], ["N", 0.2612, 0.1041, 0.8412], ["N", 0.6427, 0.624, 0.4529], ["N", 0.853, 0.7313, 0.8325], ["N", 0.8768, 0.4038, 0.5749], ["N", 0.9466, 0.86, 0.8984], ["Si", 0.5102, 0.2244, 0.6068], ["N", 0.9677, 0.4816, 0.492], ["N", 0.1148, 0.6626, 0.4496], ["N", 0.2758, 0.4915, 0.882], ["N", 0.0728, 0.8646, 0.6131], ["N", 0.7893, 0.1624, 0.8506], ["Si", 0.6512, 0.8669, 0.6637], ["N", 0.9879, 0.254, 0.752], ["N", 0.8298, 0.0146, 0.4906], ["N", 0.7791, 0.3888, 0.744], ["N", 0.7629, 0.7565, 0.9085], ["N", 0.616, 0.808, 0.5831], ["N", 0.2234, 0.8389, 0.4826], ["N", 0.2183, 0.7198, 0.7652], ["Si", 0.8261, 0.3009, 0.8647], ["N", 0.6348, 0.8424, 0.5001], ["N", 0.4055, 0.8944, 0.8728], ["Si", 0.7501, 0.3265, 0.7907], ["Si", 0.0546, 0.9078, 0.6573], ["N", 0.8927, 0.609, 0.6244], ["N", 0.4174, 0.1476, 0.5775], ["N", 0.3219, 0.875, 0.722], ["N", 0.5889, 0.1616, 0.8973], ["N", 0.3755, 0.7195, 0.8178], ["N", 0.8694, 0.3603, 0.8191], ["Si", 0.2175, 0.7712, 0.7176], ["N", 0.7824, 0.0089, 0.9131], ["O", 0.8005, 0.6934, 0.5119], ["O", 0.0276, 0.0205, 0.5551], ["Si", 0.219, 0.529, 0.5656], ["N", 0.7657, 0.1912, 0.7711], ["Si", 0.3471, 0.9008, 0.4976], ["O", 0.3977, 0.0631, 0.7831], ["Si", 0.294, 0.7824, 0.5677], ["Si", 0.6158, 0.6779, 0.6082], ["Si", 0.6414, 0.6687, 0.907], ["O", 0.0226, 0.0916, 0.4835], ["Si", 0.3777, 0.4145, 0.8536], ["N", 0.2925, 0.3456, 0.8193], ["Si", 0.0475, 0.6047, 0.9328], ["N", 0.066, 0.4614, 0.9316], ["N", 0.6285, 0.2454, 0.5763], ["Si", 0.2926, 0.253, 0.9684], ["N", 0.269, 0.4244, 0.533], ["N", 0.9343, 0.3011, 0.8967], ["Si", 0.4457, 0.9292, 0.9214], ["N", 0.7658, 0.8867, 0.6978], ["N", 0.9546, 0.0095, 0.659], ["N", 0.5315, 0.4423, 0.54], ["O", 0.2468, 0.6606, 0.5494], ["O", 0.4176, 0.8427, 0.9587], ["N", 0.252, 0.6548, 0.6879]]}, "definitions": "The barrier for holes is the channel's valence edge less the insulator's, and that for electrons is the insulator's conduction edge less the channel's. By our own rule, the glass's valence edge passes over one filled level for every 20 anions, which in oxides usually puts it 0.2 to 0.7 eV under the highest, and with nitrogen can put it further. Its conduction edge passes over up to as many empty levels that are spread over fewer than ten atoms.", "run_times": ["r²SCAN and HSE06 on the channel's crystal in our DFT code (8 atoms): 322 s on 16 vCPUs (Intel Xeon).", "melt, quench and vibrations of the glass with PET-MAD, 6 runs (129 atoms): 2,822 to 3,154 s each on 4 vCPUs (AMD EPYC).", "r²SCAN relaxation of the glass in our DFT code, 5 runs (129 atoms): 83 to 142 s each on 16 vCPUs (AMD EPYC, Intel Xeon).", "levels of the glass in our DFT code, once with HSE06 and twice with dielectric-dependent PBE0, 5 runs (129 atoms): 141 to 441 s each on 16 vCPUs (AMD EPYC, Intel Xeon).", "r²SCAN relaxation of the glass in our DFT code, with no result: 363 s on 16 vCPUs (Intel Xeon).", "melt and quench of the insulator on the channel with PET-MAD, 10 runs (278 atoms): 518 to 1,858 s each on 16 vCPUs (AMD EPYC, Intel Xeon).", "r²SCAN relaxation of the stack in our DFT code, 10 runs (278 atoms): 185 to 518 s each on 16 vCPUs (AMD EPYC, Intel Xeon)."]}